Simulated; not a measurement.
{"formula": "BaNiO3", "space_group": "P6_3/mmc", "property": "Bader charges", "method": {"name": "r²SCAN+U (U = 2.4 eV on Ni), with Bader's analysis of the density", "program": "our DFT code", "known_error": "In our tests on over 100 crystals, our DFT code's and VASP's mean charges of an element differed by 0.01 e in the median, and by about 0.3 e at most, in perchlorates, where our DFT code's match a calculation with all the electrons."}, "notes": ["A Bader charge is not an oxidation state: in a salt it's usually smaller, and in an alloy it also counts how the atoms share the space.", "Our own script averages the atoms' charges, and gives any maximum of the density on a bond between two like atoms of a non-metal or metalloid to those atoms.", "The remaining notes are on the crystal's structure and ground state.", "In a compound of low-spin Fe, Co or Ni without moments, the gap in r²SCAN+U can be too wide as well as too narrow."], "structure": {"cell": {"a": 5.65, "c": 4.779}, "sites": [["Ba", "2c", "1/3", "2/3", 0.25], ["Ni", "2a", 0, 0, 0], ["O", "6h", 0.8531, 0.7062, 0.25]], "relaxed_in": "r²SCAN+U (U = 2.4 eV on Ni)", "starting_structure": "a measured one from the Crystallography Open Database"}, "values": {"mean_charges_e": {"Ba": 1.65, "Ni": 1.48, "O": -1.04}, "mean_basin_volumes_Å3": {"Ba": 22.5, "Ni": 6.5, "O": 12.3}}, "ground_state": {"method": "r²SCAN+U", "program": "our DFT code", "energy_above_hull_meV_per_atom": 0, "magnetic_order": "none"}, "run_times": {"this_property": ["Our DFT code, r²SCAN+U single point with Bader charges (10 atoms, 392 k-points): 11 s on 4 vCPUs (AMD EPYC)."]}}